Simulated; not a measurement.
{"formula": "MgAu2Zn5", "space_group": "Immm", "property": "electric field gradients and quadrupole couplings", "method": {"name": "r²SCAN", "program": "dft", "known_error": "These runs use's own PAW data, which differ from the ground state's."}, "notes": ["The gradients are for atoms at rest. Vzz is the tensor's principal value of largest size. A coupling is the size of eQVzz/h, for the isotope's tabulated quadrupole moment Q (Stone, IAEA, INDC(NDS)-0833, 2021). A site's number counts its element's sites in the structure's order.", "Spin–orbit coupling is left out, which can move the gradients at and beside Au. In our tests it moved some heavy elements' by next to nothing, and Bi's in Bi₂Se₃ by over half."], "caution": "Some of these results are doubtful; see the notes after them.", "values": {"sites": {"Mg": {"Vzz_1e21_V_per_m2": 3.59, "asymmetry": 0.27, "isotope": "25Mg", "quadrupole_coupling_size_MHz": 17.3, "highest_NQR_line_MHz": 5.11}, "Au": {"Vzz_1e21_V_per_m2": 10.0, "asymmetry": 0.37, "Vzz_axis": "along c (towards a neighbouring Zn)", "isotope": "197Au", "quadrupole_coupling_size_MHz": 133, "highest_NQR_line_MHz": 67.9}, "Zn1": {"Vzz_1e21_V_per_m2": 7.19, "asymmetry": 0.83, "isotope": "67Zn", "quadrupole_coupling_size_MHz": 21.2, "highest_NQR_line_MHz": 5.77}, "Zn2": {"Vzz_1e21_V_per_m2": -2.8, "asymmetry": 0.59, "isotope": "67Zn", "quadrupole_coupling_size_MHz": 8.27, "highest_NQR_line_MHz": 2.34}}}, "structure": {"cell": {"a": 4.235, "b": 7.755, "c": 8.302}, "sites": [["Mg", "2a", 0, 0, 0], ["Au", "4j", 0.5, 0, 0.1951], ["Zn", "2d", 0.5, 0, 0.5], ["Zn", "8l", 0, 0.1685, 0.339]], "relaxed_in": "r²SCAN", "starting_structure": "a calculated one from the Alexandria database"}, "ground_state": {"method": "r²SCAN", "program": "dft", "energy_above_hull_meV_per_atom": 87, "magnetic_order": "none"}, "notes_on_the_results": {"notes": ["At Au, a coarser mesh of k-points changes the gradient by 9%.", "By Löwdin's projections in the DFT code, Au's d orbitals hold 9.79 electrons, and dxy + dx²−y² − (dxz + dyz)/2 − dz² is 0.00, with z along the axis of Vzz. These counts move charge from anions to cations, so they compare only between sites with like neighbours, and to about 0.03 electron. A positive imbalance makes Vzz more positive, but uneven p orbitals, which aren't counted, often outweigh it.", "The gradient at Au is less sure than the known error says. Those of linear gold(I) were 11 to 38% too small, and those of square-planar gold(III) up to 1.9 mm/s off, most of all where the measured one is near zero.", "At Mg, Zn1 and Zn2, a coarser mesh of k-points may change the gradient by up to a quarter, or by 0.04 × 10²¹ V/m² where it is small.", "Where the asymmetry is near 1, Vzz's sign and axis say little.", "The remaining notes are on the crystal's structure and ground state.", "Started from a learned potential's guess instead, DFT relaxes the crystal into another form, with space group Immm and 16.16 Å³ per atom, which is 51 meV per atom lower, and which the energy above the hull doesn't count."]}, "run_times": {"this_property": ["r²SCAN single point with electric field gradients (8 atoms, 2,880 k-points): 80 s on 4 vCPUs (Intel Xeon).", "r²SCAN single point with electric field gradients on a coarser k-mesh as a check (8 atoms, 1,280 k-points): 21 s on 4 vCPUs (Intel Xeon).", "r²SCAN single point (8 atoms, 720 k-points): 34 s on 4 vCPUs (Intel Xeon).", "Together these used 9.0 vCPU-minutes."]}}